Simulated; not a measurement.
{"material": "Au(111) on Ta₂C(01−12) (anti-CdI₂ structure)", "family": "metal films on conducting carbides and nitrides", "design": {"metal": "Au(111)", "substrate": "Ta2C(01-12)"}, "interface": "Au(111) on Ta₂C(01−12) (anti-CdI₂ structure)", "metal_structure": "fcc", "model": "A clean film on a clean face, at 0 K. It is strained to a common cell with at least six of its atoms to a layer, and never to a smaller one or a multiple of that, even where the two lattices match, so it usually meets the face at many different sites. The work of adhesion is the work to part them, or twice the metal's surface energy if that is less. The contact angle follows from it by the Young–Dupré equation.", "method": "r²SCAN+rVV10 with PAW at 450 eV, in the DFT code. The learned potential PET-MAD searched for the face's reconstruction and the film's placing, and DFT relaxed the lowest that it found, with the ceramic's lower half held and the film's outer layers rigid. There is no dipole correction. Each material's crystal and surface energy, and an insulator's band edges, were calculated once beforehand, and aren't among this design's timed runs.", "check_against_measurements": {"summary": "The work of adhesion was compared with published wetting, mostly read at second hand (Samsonov 1980, Xiao 1996, Nicholas 1998, Frage 2002, and others). Nearly all is of liquid drops, whose works were divided by 0.78, the median ratio of the liquids' measured tensions to the calculated surface energies. Only six pairs on these crystals were scored, too few for a verdict. Changes between Ag, Cu, Co and Ni on TiN were 0.89 J/m² off, against 1.68 for predicting none. The one change of substrate was 2.7 J/m² off, against a single doubtful angle for Co on ZrN, so the least change is supported only for a change of metal. On TiN and TiC, Ag, Cu, Co and Sn came out 0.5 to 1.2 J/m² too high. Pairs that reacted in the laboratory or were disputed were left out, though some are allowed here, such as Co on TiC. The angle was not scored, and the height is unchecked. Those six are all on the rock salt structure. Two that were found later, Cu on Mo₂C and Ag on Ti₂SnC, were missed by 0.1 and 0.2 J/m². The second was calculated to wet fully, so its value is just twice silver's surface energy. The other structures are unchecked, as are films of Sb, Bi and compounds.", "properties": {"work of adhesion": {"bar": "missed, with an error in a change of 1.30 J/m² where at most 0.45 was allowed, on 4 independent changes where 8 were needed", "least_change_taken_as_resolved": "1.5 J/m²"}}}, "caution": "Some of these results are doubtful; see the notes after them.", "work_of_adhesion_J_per_m2": 2.45, "work_to_part_J_per_m2": 3.46, "work_to_part_before_sides_relax_J_per_m2": 4.61, "work_to_part_by_PET_MAD_J_per_m2": 2.89, "given_back_as_sides_relax_J_per_m2": {"film": 0.9, "ceramic": 0.25}, "contact_angle_degrees": 0, "metal_surface_energy_J_per_m2": 1.22, "ceramic_surface_energy_mean_of_both_faces_J_per_m2": 3.46, "first_layer_above_highest_ceramic_atom_angstrom": 1.84, "first_layer_to_nearest_ceramic_atom": {"Au–Ta": {"least_angstrom": 2.73, "mean_angstrom": 2.82, "film_atoms": 12, "film_atoms_near_the_least": 12, "near_means_within_angstrom": 0.35}, "Au–C": {"least_angstrom": 2.66, "mean_angstrom": 3.29, "film_atoms": 12, "film_atoms_near_the_least": 2, "near_means_within_angstrom": 0.35}}, "in_the_top_angstrom_of_a_cell_of_the_bare_face": "2 Ta and 1 C", "area_angstrom2": 90.5, "film_principal_strains": [0.0572, -0.0197], "angle_as_laid_between_film_shortest_in_plane_bond_and_face_shortest_repeat_degrees": 25.2, "k_mesh": [3, 2, 1], "crystals": ["Ta₂C is indexed in P-3m1, with a = 3.103 Å, c = 4.933 Å, as DFT relaxed it. It started from the Crystallography Open Database's entry 8101059, which PET-MAD relaxed first."], "structure_relaxed_by_PET_MAD": {"cell_angstrom": [[3.103, 7.295, 0.0], [-9.308, 7.295, 0.0], [0.0, 0.0, 28.185]], "elements": ["Ta", "Ta", "Ta", "Ta", "C", "C", "C", "C", "Ta", "Ta", "Ta", "Ta", "Ta", "Ta", "Ta", "Ta", "C", "C", "C", "C", "Ta", "Ta", "Ta", "Ta", "Ta", "Ta", "Ta", "Ta", "C", "C", "C", "C", "Ta", "Ta", "Ta", "Ta", "Ta", "Ta", "Ta", "Ta", "C", "C", "C", "C", "Ta", "Ta", "Ta", "Ta", "Ta", "Ta", "Ta", "Ta", "C", "C", "C", "C", "Ta", "Ta", "Ta", "Ta", "Au", "Au", "Au", "Au", "Au", "Au", "Au", "Au", "Au", "Au", "Au", "Au", "Au", "Au", "Au", "Au", "Au", "Au", "Au", "Au", "Au", "Au", "Au", "Au", "Au", "Au", "Au", "Au", "Au", "Au", "Au", "Au", "Au", "Au", "Au", "Au", "Au", "Au", "Au", "Au", "Au", "Au", "Au", "Au", "Au", "Au", "Au", "Au"], "positions_angstrom": [[-4.653, 12.717, 5.5], [-4.653, 5.422, 5.5], [1.553, 5.422, 5.5], [-1.55, 5.422, 5.5], [-6.204, 11.224, 5.597], [-3.102, 11.224, 5.597], [0.001, 3.929, 5.597], [-3.102, 3.929, 5.597], [-4.653, 9.789, 6.101], [-1.55, 9.789, 6.101], [-7.756, 9.789, 6.101], [-1.55, 2.494, 6.101], [-6.205, 7.457, 7.158], [-3.102, 7.457, 7.158], [0.001, 0.162, 7.158], [0.001, 7.457, 7.158], [-4.653, 13.24, 7.527], [-4.653, 5.945, 7.527], [1.552, 5.945, 7.527], [-1.551, 5.945, 7.527], [-6.205, 11.744, 7.847], [-3.102, 11.744, 7.847], [0.001, 4.449, 7.847], [-3.102, 4.449, 7.847], [-4.654, 9.426, 8.99], [-1.551, 9.426, 8.99], [-7.757, 9.426, 8.99], [-1.551, 2.131, 8.99], [-6.206, 7.919, 9.308], [-3.103, 7.919, 9.308], [0.0, 0.624, 9.308], [0.0, 7.919, 9.308], [-7.759, 6.414, 9.655], [-4.656, 6.413, 9.653], [1.552, 6.414, 9.648], [-1.552, 6.413, 9.653], [-6.209, 11.407, 10.807], [-3.102, 11.414, 10.816], [-0.001, 4.117, 10.811], [-3.103, 4.127, 10.818], [-4.653, 9.923, 11.161], [-1.551, 9.928, 11.161], [-7.758, 9.925, 11.168], [-1.552, 2.632, 11.157], [-6.209, 8.412, 11.432], [-3.102, 8.41, 11.429], [0.0, 1.122, 11.432], [-0.002, 8.416, 11.414], [-4.65, 13.391, 12.718], [-4.653, 6.105, 12.722], [1.556, 6.081, 12.661], [-1.555, 6.103, 12.745], [-6.205, 11.948, 12.944], [-3.098, 11.943, 12.951], [-0.01, 4.649, 12.944], [-3.098, 4.658, 12.966], [-4.675, 10.495, 13.266], [-1.528, 10.495, 13.274], [-7.76, 10.5, 13.299], [-1.554, 3.19, 13.267], [-8.048, 12.987, 15.446], [-6.252, 17.656, 15.63], [-6.226, 15.289, 14.19], [-9.244, 15.318, 14.13], [-7.826, 20.938, 15.61], [-9.308, 17.55, 15.657], [-12.403, 18.168, 15.552], [-9.345, 22.812, 14.212], [-10.675, 20.603, 15.538], [-13.954, 20.7, 15.585], [-12.398, 25.058, 15.66], [-12.404, 22.652, 14.21], [-7.524, 16.789, 17.931], [-7.646, 13.844, 17.982], [-4.787, 18.009, 17.971], [-9.818, 18.76, 17.992], [-10.011, 15.508, 17.776], [-7.084, 19.727, 17.941], [-12.156, 20.502, 17.902], [-12.295, 17.26, 18.037], [-9.496, 21.677, 17.894], [-14.429, 22.362, 17.822], [-14.636, 19.228, 17.925], [-11.811, 23.429, 17.894], [-6.517, 18.236, 20.318], [-6.775, 15.196, 20.318], [-7.034, 12.157, 20.318], [-8.844, 20.059, 20.318], [-9.102, 17.02, 20.318], [-9.361, 13.98, 20.318], [-11.171, 21.883, 20.318], [-11.43, 18.844, 20.318], [-11.688, 15.804, 20.318], [-13.498, 23.707, 20.318], [-13.757, 20.667, 20.318], [-14.015, 17.628, 20.318], [-8.413, 15.399, 22.685], [-5.569, 19.654, 22.685], [-5.827, 16.615, 22.685], [-10.74, 17.222, 22.685], [-7.896, 21.478, 22.685], [-8.154, 18.438, 22.685], [-13.067, 19.046, 22.685], [-10.223, 23.302, 22.685], [-10.482, 20.262, 22.685], [-15.394, 20.87, 22.685], [-12.55, 25.125, 22.685], [-12.809, 22.086, 22.685]]}, "structure_relaxed_by_DFT": {"cell_angstrom": [[3.103, 7.295, 0.0], [-9.308, 7.295, 0.0], [0.0, 0.0, 28.185]], "elements": ["Ta", "Ta", "Ta", "Ta", "C", "C", "C", "C", "Ta", "Ta", "Ta", "Ta", "Ta", "Ta", "Ta", "Ta", "C", "C", "C", "C", "Ta", "Ta", "Ta", "Ta", "Ta", "Ta", "Ta", "Ta", "C", "C", "C", "C", "Ta", "Ta", "Ta", "Ta", "Ta", "Ta", "Ta", "Ta", "C", "C", "C", "C", "Ta", "Ta", "Ta", "Ta", "Ta", "Ta", "Ta", "Ta", "C", "C", "C", "C", "Ta", "Ta", "Ta", "Ta", "Au", "Au", "Au", "Au", "Au", "Au", "Au", "Au", "Au", "Au", "Au", "Au", "Au", "Au", "Au", "Au", "Au", "Au", "Au", "Au", "Au", "Au", "Au", "Au", "Au", "Au", "Au", "Au", "Au", "Au", "Au", "Au", "Au", "Au", "Au", "Au", "Au", "Au", "Au", "Au", "Au", "Au", "Au", "Au", "Au", "Au", "Au", "Au"], "positions_angstrom": [[-4.653, 12.717, 5.5], [-4.653, 5.422, 5.5], [1.553, 5.422, 5.5], [-1.55, 5.422, 5.5], [-6.204, 11.224, 5.597], [-3.102, 11.224, 5.597], [0.001, 3.929, 5.597], [-3.102, 3.929, 5.597], [-4.653, 9.789, 6.101], [-1.55, 9.789, 6.101], [-7.756, 9.789, 6.101], [-1.55, 2.494, 6.101], [-6.205, 7.457, 7.158], [-3.102, 7.457, 7.158], [0.001, 0.162, 7.158], [0.001, 7.457, 7.158], [-4.653, 13.24, 7.527], [-4.653, 5.945, 7.527], [1.552, 5.945, 7.527], [-1.551, 5.945, 7.527], [-6.205, 11.744, 7.847], [-3.102, 11.744, 7.847], [0.001, 4.449, 7.847], [-3.102, 4.449, 7.847], [-4.654, 9.426, 8.99], [-1.551, 9.426, 8.99], [-7.757, 9.426, 8.99], [-1.551, 2.131, 8.99], [-6.206, 7.919, 9.308], [-3.103, 7.919, 9.308], [0.0, 0.624, 9.308], [0.0, 7.919, 9.308], [-7.757, 6.407, 9.622], [-4.654, 6.408, 9.623], [1.552, 6.409, 9.619], [-1.551, 6.409, 9.622], [-6.211, 11.406, 10.769], [-3.103, 11.411, 10.79], [-0.01, 4.117, 10.778], [-3.105, 4.126, 10.789], [-4.656, 9.913, 11.114], [-1.549, 9.921, 11.126], [-7.763, 9.914, 11.124], [-1.554, 2.626, 11.123], [-6.206, 8.399, 11.417], [-3.099, 8.403, 11.408], [0.0, 1.114, 11.402], [0.001, 8.413, 11.392], [-4.658, 13.36, 12.698], [-4.661, 6.09, 12.715], [1.549, 6.048, 12.633], [-1.567, 6.095, 12.722], [-6.213, 11.904, 12.916], [-3.102, 11.901, 12.943], [-0.021, 4.615, 12.925], [-3.098, 4.63, 12.952], [-4.687, 10.436, 13.208], [-1.522, 10.452, 13.235], [-7.76, 10.448, 13.239], [-1.554, 3.157, 13.237], [-8.188, 12.833, 15.429], [-6.218, 17.514, 15.576], [-6.241, 15.247, 14.111], [-9.206, 15.269, 14.08], [-7.804, 21.005, 15.581], [-9.336, 17.457, 15.608], [-12.435, 18.375, 15.471], [-9.37, 22.831, 14.197], [-10.551, 20.531, 15.511], [-14.128, 20.703, 15.577], [-12.374, 25.012, 15.595], [-12.424, 22.592, 14.202], [-7.561, 16.822, 17.831], [-7.587, 13.858, 17.838], [-4.771, 18.045, 17.843], [-9.83, 18.809, 17.842], [-9.98, 15.475, 17.697], [-7.065, 19.722, 17.836], [-12.179, 20.524, 17.761], [-12.25, 17.254, 17.866], [-9.482, 21.702, 17.813], [-14.43, 22.469, 17.714], [-14.6, 19.166, 17.831], [-11.773, 23.402, 17.771], [-6.518, 18.256, 20.123], [-6.776, 15.217, 20.123], [-7.035, 12.177, 20.123], [-8.845, 20.08, 20.123], [-9.104, 17.04, 20.123], [-9.362, 14.001, 20.123], [-11.172, 21.904, 20.123], [-11.431, 18.864, 20.123], [-11.689, 15.825, 20.123], [-13.499, 23.727, 20.123], [-13.758, 20.688, 20.123], [-14.016, 17.648, 20.123], [-8.414, 15.42, 22.491], [-5.57, 19.675, 22.491], [-5.828, 16.635, 22.491], [-10.741, 17.243, 22.491], [-7.897, 21.498, 22.491], [-8.156, 18.459, 22.491], [-13.068, 19.067, 22.491], [-10.224, 23.322, 22.491], [-10.483, 20.283, 22.491], [-15.395, 20.891, 22.491], [-12.551, 25.146, 22.491], [-12.81, 22.106, 22.491]]}, "work_of_adhesion_is_capped": "The calculated work to part is larger than the metal's own work of cohesion, so the work of adhesion is the latter. The work to part is the interface's, and a margin of under about 0.1 J/m² doesn't settle which would break first.", "notes_on_the_results": {"warnings": ["The first layer's atoms have moved sideways against one another by 1.2 Å in rms, so that layer has turned or rearranged under the rest of the film, and the results are for that structure. In PET-MAD this placing takes 2.89 J/m² to part, against a median of 2.81 for all 16.", "The first layer has been pulled out of shape. For 2 of its 12 Au, the nearest atom of the film's other layers is 3.77 to 3.79 Å away, against 2.89 Å as it was laid. Parting the film just behind that layer wasn't calculated.", "In every placing that PET-MAD tried, some atom left its layer, so this interface is not abrupt."]}, "run_times": ["search of a film's placings with PET-MAD (108 atoms): 99 s on 16 vCPUs (Intel Xeon).", "r²SCAN+rVV10 relaxation of a slab, 6 runs (48 to 108 atoms): 76 to 753 s each on 16 vCPUs (AMD EPYC, Intel Xeon)."]}